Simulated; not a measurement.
{"formula": "W2Te3Se", "space_group": "P-6m2", "property": "spin–orbit splittings at the band edges", "method": {"name": "r²SCAN with spin–orbit coupling", "program": "dft", "known_error": "In our tests on 11 semiconductors with no atom heavier than tellurium, r²SCAN's split-off energies were typically 5% under the measured ones (in Carrier and Wei, arXiv:cond-mat/0403409), while its gaps are usually too narrow, and its spin splittings have had only one test against measurement (Sakano et al., arXiv:1205.3005)."}, "notes": ["The bands, and so the gap, were made self-consistent with spin–orbit coupling, with no atom moved.", "The remaining notes are on the crystal's structure and ground state.", "The ground state's two gaps alone don't show whether spin–orbit coupling has inverted the bands.", "With spin–orbit coupling a gap in r²SCAN+rVV10 is usually too narrow, unless the bands are inverted, so it needn't be nearer the real one than the gap without."], "caution": "Some of these results are doubtful; see the notes after them.", "values": {"r²SCAN_gap_without_the_coupling_eV": 0.33, "r²SCAN_gap_with_the_coupling_eV": 0.12, "valence_top_at": "K", "conduction_bottom_at": "K", "valence_spin_splitting_meV": 22, "conduction_spin_splitting_meV": 17}, "structure": {"cell": {"a": 3.473, "c": 27.937}, "sites": [["W", "1a", 0, 0, 0], ["W", "1b", 0, 0, 0.5], ["W", "2h", "1/3", "2/3", 0.2433], ["Te", "2g", 0, 0, 0.1779], ["Te", "2g", 0, 0, 0.3086], ["Te", "2h", "1/3", "2/3", 0.4347], ["Se", "2h", "1/3", "2/3", 0.0576]], "relaxed_in": "r²SCAN+rVV10", "starting_structure": "a calculated one from the Alexandria database"}, "ground_state": {"method": "r²SCAN+rVV10", "program": "dft", "energy_above_hull_meV_per_atom": 49, "magnetic_order": "none"}, "notes_on_the_results": {"notes": ["In so narrow a gap the coupling may have inverted the bands, which this calculation doesn't check.", "Without the coupling, the valence edge at K has three levels within 186 meV. With it, the second pair of levels there lies 47 meV lower than the first, and the third 516 meV lower. The closest fit to one threefold level has a split-off energy of 365 meV. That doesn't count as a value, since the fit misses one of the levels by 74 meV.", "Without the coupling, the conduction edge isn't a threefold level that lies clear of the other bands, so it gets no split-off energy.", "Spins at the valence edge: the band's two branches lie 22 meV apart, with their spins along [0 0 1]. The edge is a valley away from the k-points at which time reversal makes them meet, so it has no linear coefficient.", "Spins at the conduction edge: the band's two branches lie 17 meV apart, with their spins along [0 0 1]. The edge is a valley away from the k-points at which time reversal makes them meet, so it has no linear coefficient.", "The remaining notes are on the crystal's structure and ground state.", "Another structure of this formula, one from OQMD in space group Pm, lies 32 meV per atom below the crystal.", "In r²SCAN+rVV10, a gap as narrow as this crystal's is often half the real one, or less."]}, "run_times": {"this_property": ["r²SCAN single point, 2 runs (12 atoms): 10 s (49 k-points) and 32 s (242 k-points) on 4 vCPUs (AMD EPYC).", "r²SCAN single point with band energies (12 atoms, 162 k-points, bands at 62 k-points): 17 s on 16 vCPUs (AMD EPYC).", "r²SCAN single point with band energies (12 atoms, 162 k-points, bands at 4 k-points): 16 s on 4 vCPUs (AMD EPYC).", "r²SCAN+SOC single point with band energies (12 atoms, 64 k-points, with a search for the band edges over many further k-points): 46 s on 16 vCPUs (AMD EPYC).", "Together these used 21 vCPU-minutes."]}}